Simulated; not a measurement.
{"subject": "Diffusion of one N adatom on Pt(100)", "series": ["Adatoms on Pt(100), in which the adatom changes", "N adatoms on metals' fcc (100) faces, in which the substrate's metal changes"], "substrate": "The cell has Pt₈₀ and one adatom, in 11.10 × 11.10 Å at 90°, and is 23.4 Å high. It was cut from the fcc crystal (a = 3.926 Å in r²SCAN+rVV10), with close-packed rows along x, and its lowest 32 atoms are held. The clean slab was relaxed in each semilocal method, also from one random shake, which found nothing lower by over 0.02 eV. No other reconstruction was tried, whatever the real face does.", "method": {"r²SCAN+rVV10": "Plane-wave PAW in the DFT code, with a cutoff of 570 eV (the middle of a smooth one), 3 × 3 k-points centred on Γ, Gaussian smearing of 0.15 eV extrapolated to zero, and a dipole correction. Sites and saddles were run without spin, unless a test of each found a lower magnetic state. Each site and saddle is converged to 0.03 eV/Å on DFT's own forces, and each saddle's DFT curvature along its path is negative or nearly zero, unless a doubt says otherwise. Forces had an SCF tolerance of 1e-6 eV an atom, which is looser than the default. Each energy had the default, and the program's search for lower electronic states.", "PBEsol": "Converged in the same way at its own lattice constant (-0.2%), with a cutoff of 510 eV. Its points began at r²SCAN+rVV10's, and it had no search of its own for other sites or paths.", "RPBE": "Converged in the same way at its own lattice constant (+1.7%), with a cutoff of 510 eV. r²SCAN+rVV10's points didn't give its barriers, so it had a search of its own, from those paths.", "search": "The learned potential PET-MAD-S v1.6.0, corrected to this case's 13 r²SCAN+rVV10 points, proposed the structures. From 5 unlike places it found 3 sites and traced 3 paths between sites. Exchange with the surface's atoms isn't covered. Every energy here is DFT's, but which sites a saddle joins, and the stability of each point in other directions, rest on that corrected potential.", "left_out": "The energies have no zero-point or thermal part, and no spin–orbit coupling. The cell is neutral, and the surface has no defects but those named."}, "known_errors": ["Against 87 measured barriers on flat faces, mostly of metals, r²SCAN+rVV10's median error is 26% (0.08 eV), more often too high than too low, which misses our mark of 20%. Between cases that share an adatom or a substrate and differ by over 0.1 eV, it has the right order in 169 of 186 pairs, with a mean error of 47% of the mean difference. The measurements have errors too, and those of different laboratories sometimes differ severalfold. On the 67 that all three have, the median errors are 25% in r²SCAN+rVV10, 26% in PBEsol and 19% in RPBE.", "Against 26 measured adsorption energies of metal atoms, nearly all on metals, r²SCAN+rVV10's median error is 26% (0.53 eV; always guessing the measured median gives 15%), and it binds too strongly in 21. That misses our mark of 10%.", "A harder search from other starts, begun on another potential, was made for 24 random cases of this sort. It changed none of 31 barriers by over 0.03 eV, and 2 more had a value in only one of the searches. Rearranged structures are only met by chance, and it met one over 0.1 eV below the usual search's lowest in 1 of those cases. In one its lowest site was 1.6 eV (20%) higher.", "In 15 random cases on flat metals, two more layers with a finer k-mesh and more vacuum changed barriers by a mean of 0.01 eV (2% of their mean size) and at most 0.03 eV, and adsorption energies by a mean of 0.04 eV (1% or less of their mean size) and at most 0.14 eV. In 1 case the larger cell gave no barrier. In one more the two cells' lowest sites were unlike structures, 2.8 eV apart.", "In 11 random cases on flat metals, a wider cell changed barriers by a mean of 0.01 eV (3% of their mean size) and at most 0.07 eV, and adsorption energies by a mean of 0.04 eV (1% of their mean size) and at most 0.11 eV. In one more the two cells' lowest sites were unlike structures, 1.1 eV apart."], "meanings": "An adsorption energy is from the clean slab and the free atom, and is negative where the atom binds. A barrier for hopping is the highest saddle on the lowest route that was found from the adatom's lowest site to a copy of it, less that site's energy. A structure counts as rearranged, and not as a site, if an atom of the slab has left its place, or if the adatom lies over 2 Å below where it would touch the slab from above (by covalent radii).", "energies_eV": {"barrier for hopping, in the easiest direction": {"r²SCAN+rVV10": 0.325, "PBEsol": 0.308, "RPBE": 0.271}, "adsorption energy": {"r²SCAN+rVV10": -4.528, "PBEsol": -5.266, "RPBE": -4.359}}, "agreement_between_methods": ["The barrier for hopping spans 0.054 eV among these 3 methods, or 18% of their mean size.", "The adsorption energy spans 0.907 eV among these 3 methods, or 19% of their mean size.", "They agree on the sign of each energy that more than one of them gives."], "rates_per_second": {"about": "At 25, 100, 250 and 400 °C, for crossing one copy of that saddle from the site that its barrier counts from, by transition-state theory with no tunnelling or recrossing. Every method takes r²SCAN+rVV10's prefactors, which treat the adatom alone, on a held slab, as a quantum harmonic oscillator. The prefactors haven't been checked against measurements, and an error of 0.1 eV in a barrier changes a rate 49-fold at 25 °C and 5.6-fold at 400 °C.", "hopping, in the easiest direction": {"prefactor": "9.7e12, 9.6e12, 9.5e12, 9.4e12 (from vibrations of 11.6, 13.9 and 16.2 THz at the site, and 15.8 and 17.7 THz across the saddle)", "r²SCAN+rVV10": "3.1e7, 3.9e8, 7.0e9, 3.5e10", "PBEsol": "6.1e7, 6.6e8, 1.0e10, 4.7e10", "RPBE": "2.6e8, 2.1e9, 2.3e10, 8.8e10", "fastest_over_slowest": "8.2, 5.4, 3.3, 2.5"}}, "routes_in_r²SCAN+rVV10": {"barrier for hopping, in the easiest direction": "Routes of this height span the whole plane. On the corrected potential one of them has 3 moves, of 0.8, 1.1 and 1.1 Å, and advances by (0.0, -2.8) Å."}, "sites_and_saddles_in_r²SCAN+rVV10": {"lowest site": {"place": "0.5 Å from a fourfold hollow", "nearest_neighbours_A": "1 Pt at 1.90, 2 Pt at 1.98", "height_over_the_clean_slab's_outermost_atom_A": 0.99, "most_displaced_atom_of_the_slab": "Pt, by 0.39 Å", "adatom's_Bader_charge_e": -0.64, "adatom's_Hirshfeld_moment_muB": 0.0, "change_in_the_work_function_eV": -0.01, "atoms_around_the_adatom_A": "N 0.00 0.00 0.00; Pt 1.23 1.23 -0.75; Pt 0.82 -1.59 -0.85; Pt -1.59 0.82 -0.85; Pt -1.91 -1.91 -0.98; Pt -0.37 -0.37 -2.98; Pt -0.33 2.38 -2.87; Pt 2.38 -0.33 -2.87; Pt 1.05 3.88 -0.96; Pt 3.88 1.05 -0.96"}, "saddle of the hop": {"energy_over_the_lowest_site_eV": 0.325, "place": "0.7 Å from a bridge", "nearest_neighbours_A": "1 Pt at 1.85, 1 Pt at 1.88", "height_over_the_clean_slab's_outermost_atom_A": 1.16, "most_displaced_atom_of_the_slab": "Pt, by 0.25 Å", "adatom's_Bader_charge_e": -0.57, "adatom's_Hirshfeld_moment_muB": 0.0, "change_in_the_work_function_eV": 0.03, "adatom's_rough_share_of_the_motion_along_the_path": 0.68, "atoms_around_the_adatom_A": "N 0.00 0.00 0.00; Pt 0.75 1.39 -0.97; Pt 0.56 -1.49 -1.00; Pt -2.11 1.19 -1.11; Pt -2.24 -1.58 -1.17; Pt -0.75 -0.13 -3.09; Pt 2.01 -0.11 -3.06; Pt 3.47 1.28 -1.15; Pt 3.41 -1.50 -1.15; Pt -0.72 2.62 -3.04"}, "other site 1": {"energy_over_the_lowest_site_eV": 0.154, "place": "a bridge", "nearest_neighbours_A": "2 Pt at 1.83", "height_over_the_clean_slab's_outermost_atom_A": 1.28, "most_displaced_atom_of_the_slab": "Pt, by 0.21 Å", "adatom's_Bader_charge_e": -0.53, "adatom's_Hirshfeld_moment_muB": 0.0, "change_in_the_work_function_eV": 0.04, "atoms_around_the_adatom_A": "N 0.00 0.00 0.00; Pt 0.00 1.47 -1.09; Pt 0.00 -1.48 -1.09; Pt -2.84 1.39 -1.28; Pt -2.84 -1.40 -1.28; Pt 2.84 1.39 -1.28; Pt 2.84 -1.40 -1.28; Pt 1.37 0.00 -3.16; Pt -1.37 0.00 -3.16"}}, "in_the_other_searches": {"RPBE": {"lowest site": {"place": "0.5 Å from a fourfold hollow", "nearest_neighbours_A": "1 Pt at 1.92, 2 Pt at 2.00", "size_of_the_adatom's_moment_muB": 0.0}, "saddle of the easiest hop": {"place": "0.7 Å from a bridge", "nearest_neighbours_A": "1 Pt at 1.87, 1 Pt at 1.90", "size_of_the_adatom's_moment_muB": 0.0}}}, "clean_surface": {"work_function_eV": {"r²SCAN+rVV10": 5.83, "PBEsol": 5.8, "RPBE": 5.51}, "top_layer's_d_band_centre_from_the_Fermi_level_eV": {"r²SCAN+rVV10": {"Pt": -2.22}}}, "free_atom": {"moment_muB": {"r²SCAN+rVV10": 3.0, "PBEsol": 3.0, "RPBE": 3.0}}, "run_times": ["r²SCAN+rVV10 relaxation of a bulk metal in the DFT code (1 atoms): 10 s on 8 vCPUs (AMD EPYC).", "r²SCAN+rVV10 relaxation of a clean slab (80 atoms): 942 s on 16 vCPUs (AMD EPYC).", "search for sites and paths on the learned potential PET-MAD-S v1.6.0 (81 atoms): 183 s on 8 vCPUs (AMD EPYC).", "r²SCAN+rVV10 single points that steer the search in the DFT code (81 atoms): 21 s on one H100.", "search for sites and paths on the learned potential PET-MAD-S v1.6.0, corrected to the DFT points so far, 3 runs (81 atoms): 137 to 193 s each on 8 vCPUs (AMD EPYC, Intel Xeon).", "r²SCAN+rVV10 points that settle a minimum, and its search for lower states, in the DFT code, 2 runs (81 atoms): 66 to 72 s each on one H100.", "r²SCAN+rVV10 points that settle a saddle, and its search for lower states, in the DFT code, 2 runs (81 atoms): 72 to 85 s each on one H100.", "r²SCAN+rVV10 single point of a clean slab, with the search for lower states, in the DFT code (80 atoms): 872 s on 16 vCPUs (AMD EPYC).", "r²SCAN+rVV10 states of a free atom in the DFT code (1 atoms): 46 s on 8 vCPUs (AMD EPYC).", "r²SCAN+rVV10 single points for the adatom's vibrations in the DFT code, 2 runs (81 atoms): 31 to 36 s each on one H100.", "PBEsol relaxation of a bulk metal in the DFT code (1 atoms): 7 s on 8 vCPUs (AMD EPYC).", "PBEsol relaxation of a clean slab, 2 runs (80 atoms): 21 to 359 s each on 16 vCPUs (AMD EPYC).", "PBEsol single point of a clean slab, with the search for lower states, in the DFT code (80 atoms): 27 s on one H100.", "PBEsol states of a free atom in the DFT code (1 atoms): 15 s on 8 vCPUs (AMD EPYC).", "PBEsol points that settle a minimum, and its search for lower states, in the DFT code, 2 runs (81 atoms): 34 to 37 s each on one H100.", "PBEsol points that settle a saddle, and its search for lower states, in the DFT code, 2 runs (81 atoms): 44 to 52 s each on one H100.", "RPBE relaxation of a bulk metal in the DFT code (1 atoms): 8 s on 8 vCPUs (AMD EPYC).", "RPBE relaxation of a clean slab, 2 runs (80 atoms): 20 to 306 s each on 16 vCPUs (AMD EPYC).", "RPBE single point of a clean slab, with the search for lower states, in the DFT code (80 atoms): 27 s on one H100.", "RPBE states of a free atom in the DFT code (1 atoms): 16 s on 8 vCPUs (AMD EPYC).", "RPBE points that settle a minimum, and its search for lower states, in the DFT code, 2 runs (81 atoms): 40 to 45 s each on one H100.", "RPBE points that settle a saddle, and its search for lower states, in the DFT code, 2 runs (81 atoms): 42 to 45 s each on one H100."]}